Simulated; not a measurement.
{"formula": "Zr2Pd2CuAuIn2", "space_group": "P-4m2", "property": "plasma frequency and Fermi velocity", "method": {"name": "r²SCAN", "program": "The DFT code and BoltzTraP2 26.3.1", "known_error": "In our tests on 28 metals, its plasma frequencies missed the measured ones by 13% in the median and were mostly too high, most of all in the magnets Fe and FeSn, at 1.7 and 2.6 times the measured."}, "notes": ["BoltzTraP2 interpolated the bands from 144 irreducible k-points. The sums over the Fermi surface are at 300 K, without spin–orbit coupling. The plasma frequency is Drude's, unscreened. All electrons are taken to have one mean free path λ, which isn't calculated. Correlations that make electrons heavier are left out."], "values": {"plasma_frequency_eV": 4.25, "rms_fermi_velocity_1e5_m_per_s": 5.71, "resistivity_times_mean_free_path_1e-16_ohm_m2": 16.3, "lowest_plasma_frequency_eV": 4.09, "highest_plasma_frequency_eV": 4.33, "resistivity_times_mean_free_path_along_best_axis_1e-16_ohm_m2": 15.6, "resistivity_times_mean_free_path_along_worst_axis_1e-16_ohm_m2": 17.9}, "structure": {"cell": {"a": 4.619, "c": 6.699}, "sites": [["Zr", "2g", 0, 0.5, 0.2445], ["Pd", "1a", 0, 0, 0], ["Pd", "1c", 0.5, 0.5, 0.5], ["Cu", "1b", 0.5, 0.5, 0], ["Au", "1d", 0, 0, 0.5], ["In", "2g", 0, 0.5, 0.761]], "relaxed_in": "r²SCAN", "starting_structure": "a calculated one from the Open Quantum Materials Database"}, "ground_state": {"method": "r²SCAN", "program": "dft", "energy_above_hull_meV_per_atom": 32, "magnetic_order": "none"}, "notes_on_the_results": {"notes": ["The plasma frequency is 4.33 eV in the ab plane and 4.09 along c, with a root mean square of 4.25. On their own k-mesh, these sums have 0.38 states per eV and atom at the Fermi level.", "The resistivity times λ is 15.6 × 10⁻¹⁶ Ω m² in the ab plane and 17.9 along c, with a harmonic mean of 16.3."]}, "run_times": {"this_property": ["r²SCAN single point with band energies, 2 runs (8 atoms, 294 k-points): 25 s (bands at 60 k-points) and 34 s (bands at 144 k-points) on 4 vCPUs (AMD EPYC).", "r²SCAN single point with band energies (8 atoms, 294 k-points, bands at 320 k-points): 24 s on 16 vCPUs (AMD EPYC).", "BoltzTraP2, band interpolation and Boltzmann transport, 2 runs (8 atoms): 5 s (5 bands, 60 irreducible k-points) and 6 s (6 bands, 144 irreducible k-points) on 4 vCPUs (AMD EPYC).", "Together these used 11 vCPU-minutes."]}}